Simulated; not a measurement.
{"formula": "Sc2ZrZn9", "space_group": "R-3m", "property": "electric field gradients and quadrupole couplings", "method": {"name": "r²SCAN", "program": "dft", "known_error": "In our tests on 74 crystals, none a known magnet or with a U, 83 quadrupole couplings lay typically 10% from the measured ones, but small ones can be far off, and in four salts with nearly degenerate d orbitals Fe's Mössbauer splittings were mostly 1.6 to 3 times too large."}, "notes": ["The gradients are for atoms at rest. Vzz is the tensor's principal value of largest size. A coupling is the size of eQVzz/h, for the isotope's tabulated quadrupole moment Q (Stone, IAEA, INDC(NDS)-0833, 2021). A site's number counts its element's sites in the structure's order.", "The remaining notes are on the crystal's structure and ground state.", "r²SCAN can give a metal moments that are too large, or that the real one lacks, and can choose the wrong order."], "caution": "Some of these results are doubtful; see the notes after them.", "structure": {"cell": {"a": 5.196, "c": 24.561}, "sites": [["Sc", "6c", 0, 0, 0.1396], ["Zr", "3a", 0, 0, 0], ["Zn", "3b", 0, 0, 0.5], ["Zn", "6c", 0, 0, 0.3345], ["Zn", "18h", 0.1634, 0.8366, 0.2496]], "relaxed_in": "r²SCAN", "starting_structure": "a calculated one from the Alexandria database"}, "values": {"sites": {"Sc": {"Vzz_1e21_V_per_m2": 0.3, "asymmetry": 0.05, "Vzz_axis": "towards a neighbouring Sc", "isotope": "45Sc", "quadrupole_coupling_size_MHz": 1.59, "highest_NQR_line_MHz": 0.34}, "Zr": {"Vzz_1e21_V_per_m2": -1.0, "asymmetry": 0.58, "isotope": "91Zr", "quadrupole_coupling_size_MHz": 4.26, "highest_NQR_line_MHz": 1.21}, "Zn1": {"Vzz_1e21_V_per_m2": 1.31, "asymmetry": 0.09, "isotope": "67Zn", "quadrupole_coupling_size_MHz": 3.86, "highest_NQR_line_MHz": 1.16}, "Zn2": {"Vzz_1e21_V_per_m2": -1.27, "asymmetry": 0.09, "isotope": "67Zn", "quadrupole_coupling_size_MHz": 3.76, "highest_NQR_line_MHz": 1.12}, "Zn3": {"Vzz_1e21_V_per_m2": 1.48, "asymmetry": 0.8, "isotope": "67Zn", "quadrupole_coupling_size_MHz": 4.36, "highest_NQR_line_MHz": 1.19}}}, "ground_state": {"method": "r²SCAN", "program": "dft", "energy_above_hull_meV_per_atom": 34, "magnetic_order": "antiferromagnetic"}, "notes_on_the_results": {"notes": ["At Sc, a coarser mesh of k-points changes the gradient by 9%.", "At Zr, Zn1, Zn2 and Zn3, a coarser mesh of k-points may change the gradient by up to a quarter, or by 0.04 × 10²¹ V/m² where it is small.", "The gradients are those of the magnetic state, whose order, uneven filling of the orbitals or slight distortion can give a site a gradient or an asymmetry that the structure's symmetry forbids. Where it makes a site's atoms differ, the largest is given. Vzz runs from +1.42 to +1.48 at Zn3. An NQR line leaves out the hyperfine field of that order, which would split it.", "Where the asymmetry is near 1, Vzz's sign and axis say little."]}, "run_times": {"this_property": ["r²SCAN single point with electric field gradients, 2 runs (24 atoms, spin-polarised): 99 s (240 k-points) and 3.4 min (576 k-points) on 16 vCPUs (AMD EPYC)."]}}